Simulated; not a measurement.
{"formula": "MnPtAu6", "space_group": "C2/m", "property": "Bader charges", "method": {"name": "r²SCAN, with Bader's analysis of the density", "program": "our DFT code", "known_error": "In our tests on over 100 crystals, our DFT code's and VASP's mean charges of an element differed by 0.01 e in the median, and by about 0.3 e at most, in perchlorates, where our DFT code's match a calculation with all the electrons."}, "notes": ["Sites are numbered by element in the order of the structure's list, and are given only where an element's atoms differ by 0.05 e or more.", "A Bader charge is not an oxidation state: in a salt it's usually smaller, and in an alloy it also counts how the atoms share the space.", "Our own script averages the atoms' charges, and gives any maximum of the density on a bond between two like atoms of a non-metal or metalloid to those atoms.", "Electrons between the atoms, as in an electride, count as an atom's unless the density has a maximum there.", "The values leave out spin–orbit coupling.", "The remaining notes are on the crystal's structure and ground state.", "r²SCAN can give a metal moments that are too large, or that the real one lacks, and can choose the wrong order."], "values": {"mean_charges_e": {"Mn": 1.11, "Pt": -0.15, "Au": -0.16}, "charges_of_unlike_sites_e": {"Au1": -0.08, "Au2": -0.24, "Au3": -0.16}, "mean_basin_volumes_Å3": {"Mn": 11.0, "Pt": 17.5, "Au": 17.8}}, "structure": {"cell": {"a": 9.087, "b": 4.081, "c": 8.197, "beta": 117.06}, "sites": [["Mn", "2a", 0, 0, 0], ["Pt", "2c", 0, 0, 0.5], ["Au", "4i", 0.2479, 0, 0.3732], ["Au", "4i", 0.2511, 0, 0.8751], ["Au", "4i", 0.4991, 0, 0.2466]], "relaxed_in": "r²SCAN", "starting_structure": "a calculated one from the Alexandria database"}, "ground_state": {"method": "r²SCAN", "program": "our DFT code", "energy_above_hull_meV_per_atom": 86, "magnetic_order": "ferromagnetic"}, "run_times": {"this_property": ["Our DFT code, r²SCAN single point with Bader charges (8 atoms, 768 k-points, spin-polarised): 34 s on 16 vCPUs (AMD EPYC)."]}}